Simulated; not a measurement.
{"formula": "CsNaNbOF5", "space_group": "Pbcn", "property": "relaxed structure and formation energy", "method": {"name": "r²SCAN", "program": "dft", "known_error": "On oxides and halides in our tests, it missed measured formation enthalpies by 0.07 eV per atom and volumes by 1% on average. Its competing phases and elements may have used any of our builds. Put on one zero, their energies agreed within 0.13 meV per atom in nine of ten, but about one magnetic run in fifty ended in another state."}, "notes": ["A learned potential took the relaxation's first steps, and DFT finished it. No distortion of lower symmetry was looked for, except any that an order of spins or orbitals brings, so the crystal may be unstable against one.", "The hull is built from a list of measured and predicted phases of these elements, in the same method. Most of those were relaxed by a learned potential and then loosely by DFT, which in a few left the potential's cell as it was.", "In our tests the cohesive energies of 22 transition metals missed by 0.4 eV per atom on average, and a compound carries its elements' errors in proportion.", "A label such as Cs1 counts that element's sites, in the structure's order.", "The formation energy is relative to bcc Cs, bcc Na, bcc Nb, O₂ molecules and F₂ molecules.", "Our list of phases has no other structure of this formula, so none was compared.", "In a wide-gap oxide of Ti, V, Nb, Ta, Mo or W, the gap in r²SCAN is typically 0 to 15% below the measured edge of absorption, by our tests."], "structure": {"cell": {"a": 8.338, "b": 13.301, "c": 11.162}, "sites": [["Cs", "4c", 0, 0.0756, 0.25], ["Cs", "4c", 0, 0.6129, 0.25], ["Na", "8d", 0.2464, 0.3541, 0.0782], ["Nb", "8d", 0.2453, 0.3659, 0.4175], ["O", "8d", 0.2177, 0.4115, 0.2717], ["F", "8d", 0.0213, 0.3777, 0.4668], ["F", "8d", 0.0232, 0.1543, 0.9032], ["F", "8d", 0.2078, 0.0036, 0.9901], ["F", "8d", 0.2198, 0.2215, 0.3863], ["F", "8d", 0.2263, 0.1865, 0.0941]], "relaxed_in": "r²SCAN", "before_relaxation": {"source": "a measured one from the Crystallography Open Database", "space_group": "Pbcn", "cell": {"a": 8.316, "b": 13.318, "c": 11.131}, "sites": [["Cs", "4c", 0, 0.0774, 0.25], ["Cs", "4c", 0, 0.6148, 0.25], ["Na", "8d", 0.2477, 0.3551, 0.0747], ["Nb", "8d", 0.2459, 0.3659, 0.4185], ["O", "8d", 0.2161, 0.4124, 0.2682], ["F", "8d", 0.021, 0.3778, 0.4629], ["F", "8d", 0.0237, 0.1535, 0.898], ["F", "8d", 0.2094, 0.0037, 0.9864], ["F", "8d", 0.2198, 0.2233, 0.382], ["F", "8d", 0.2264, 0.1864, 0.091]]}}, "values": {"formation_energy_eV_per_atom": -3.249, "energy_above_hull_meV_per_atom": 0, "cohesive_energy_eV_per_atom": 4.96, "band_gap_eV": 5.13, "gap_is_direct": false, "least_direct_gap_eV": 5.14, "density_g_per_cm3": 3.86, "volume_Å3_per_atom": 17.19, "magnetic_order": "none", "dimensions_of_bonding": 3, "is_polar": false, "nearest_neighbours_Å": {"Nb–O": 1.75, "Nb–F": 1.95, "Na–F": 2.24, "Cs–F": 2.96}, "neighbours": {"Cs1": "10 F at 2.96 to 3.51 Å and 2 O at 3.22 Å [2 more F at 4.01 Å]", "Cs2": "8 F at 3.03 to 3.54 Å and 2 O at 3.24 Å [6 more F at 3.94 to 4.06 Å]", "Na": "5 F at 2.24 to 2.38 Å and 1 O at 2.30 Å [NaF₅O octahedron, angles 70 to 104°]", "Nb": "1 O at 1.75 Å and 5 F (1 at 1.95, 3 at 1.96 and 1 at 2.10 Å) [NbOF₅ octahedron, uneven bonds, angles 82 to 99°]", "O": "1 Nb at 1.75 Å, 1 Na at 2.30 Å and 2 Cs at 3.22 and 3.24 Å", "F1": "1 Nb at 1.95 Å, 1 Na at 2.31 Å and 1 Cs at 3.17 Å", "F2 and F3": "1 Nb at 1.96 Å, 1 Na at 2.25 to 2.32 Å and 2 Cs at 3.36 to 3.54 Å", "F4 and F5": "1 Nb at 1.96 to 2.10 Å, 1 Na at 2.24 to 2.38 Å and 2 Cs at 2.96 to 3.14 Å"}, "shortest_distances_of_other_pairs_Å": {"Na–Nb": 3.43, "Cs–Nb": 3.97}, "lowest_mixture_of_other_formulas": [{"formula": "Cs5Nb3OF18", "space_group": "I4cm", "share_of_atoms": 0.429, "formation_energy_eV_per_atom": -3.376, "structure_is_by_analogy": true}, {"formula": "Na3NbOF6", "space_group": "P2_12_12_1", "share_of_atoms": 0.349, "formation_energy_eV_per_atom": -3.175, "structure_is_from": "the Materials Project"}, {"formula": "Cs2NbO2F3", "space_group": "Pnma", "share_of_atoms": 0.127, "formation_energy_eV_per_atom": -3.103, "structure_is_by_analogy": true}, {"formula": "NaNbO2F2", "space_group": "P2_1/c", "share_of_atoms": 0.095, "formation_energy_eV_per_atom": -3.092, "structure_is_from": "the Materials Project"}], "energy_above_that_mixture_meV_per_atom": -5}, "measured": ["Measured at 153 K: a = 8.316 Å, b = 13.318 Å and c = 11.131 Å (Marvel et al., Journal of the American Chemical Society, 2007; COD 4110147). The relaxed volume is 0.4% larger. In the measured cell, the relaxed fractional coordinates put every atom within 0.06 Å of its measured place.", "Measured: volume 17.12 Å³/atom (153 K, diffraction)."], "notes_on_the_results": {"notes": ["Through its 1 O and 5 F, Na shares an edge with 1 Nb, and corners with 4 Nb. Through its 1 O and 5 F, Nb shares an edge with 1 Na, and corners with 4 Na. That count leaves out Cs.", "The relaxed crystal is itself among the listed phases, one from the Materials Project, and the Materials Project or the COD lists a sample in its space group.", "No moments survive from a start with parallel spins.", "The band gap is indirect, from the zone-boundary point k = (0.5, 0, 0) to Γ. The least direct gap lies at a point near k = (0.44, 0, 0). Here k is in the reciprocal axes of the conventional cell."]}, "run_times": {"relaxation_and_ground_state": ["The learned potential PET-MAD, first guess at the structure, which DFT may not use (72 atoms): 16 s on 4 vCPUs (AMD EPYC).", "r²SCAN single point (72 atoms, 12 k-points, spin-polarised): 61 s on 4 vCPUs (AMD EPYC 9R45).", "r²SCAN single point (72 atoms, 36 k-points): 36 s on 16 vCPUs (AMD EPYC).", "r²SCAN relaxation (72 atoms, 12 k-points, 6 steps): 80 s on 4 vCPUs (Intel Xeon 6975P-C).", "r²SCAN single point with band energies, 2 runs (72 atoms, 12 k-points): 53 s (bands at 47 k-points) and 61 s (bands at 40 k-points) on 16 vCPUs.", "Together these used 50 vCPU-minutes."]}}